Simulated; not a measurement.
{"formula": "C24H44Cu2O10", "space_group": "P-1", "property": "relaxed structure and formation energy", "method": {"name": "r²SCAN+rVV10", "program": "dft", "known_error": "On molecular and organic crystals with hydrogen in our tests, none with a Hubbard U, it put 14 formation energies 0.1 eV per atom below their measured enthalpies, and made volumes 5% too small, on average. Its competing phases and elements may have used any of our builds. Put on one zero, their energies agreed within 0.13 meV per atom in nine of ten, but about one magnetic run in fifty ended in another state."}, "notes": ["The hull is built from a list of measured and predicted phases of these elements, in the same method. Most of those were relaxed by a learned potential and then loosely by DFT, which in a few left the potential's cell as it was.", "In our tests the cohesive energies of 22 transition metals missed by 0.4 eV per atom on average, and a compound carries its elements' errors in proportion.", "The formation energy leaves out zero-point energy, which matters with so much hydrogen.", "An organic compound can lie far above the hull and still keep, since its bonds change only over high barriers.", "The groups are judged by their atoms' distances, and leave out bonds to metals.", "A label such as H1 counts that element's sites, in the structure's order.", "The formation energy is relative to fcc Cu, H₂ molecules, graphite and O₂ molecules.", "Our list of phases has no other structure of this formula, so none was compared.", "r²SCAN binds monovalent Cu in oxides too weakly against divalent Cu and the metal, by about 0.1 eV for each Cu atom in our test against measurement. So it makes Cu₂O unstable against CuO and Cu, though the real one is stable.", "Without a U, the gap in r²SCAN+rVV10 of a compound with moments on an open d shell can be several times too narrow.", "r²SCAN+rVV10 can choose the wrong magnetic order, or give one to a crystal that really has none."], "caution": "Some of these results are doubtful; see the notes after them.", "structure": {"cell": {"a": 8.854, "b": 9.036, "c": 10.226, "alpha": 87.71, "beta": 68.45, "gamma": 72.55}, "sites": [["Cu", "2i", 0.1215, 0.034, 0.0086], ["H", "2i", 0.0036, 0.4467, 0.5888], ["H", "2i", -0.0293, 0.4938, 0.1299], ["H", "2i", 0.0021, 0.2512, 0.6017], ["H", "2i", 0.0898, 0.9085, 0.5345], ["H", "2i", 0.146, 0.3127, 0.6536], ["H", "2i", 0.1195, 0.3678, 0.1932], ["H", "2i", 0.146, 0.6397, 0.6183], ["H", "2i", 0.1901, 0.4356, 0.0244], ["H", "2i", 0.3119, 0.6608, 0.2525], ["H", "2i", 0.235, 1.0153, 0.5124], ["H", "2i", 0.3139, 0.4642, 0.2643], ["H", "2i", 0.2943, 0.8486, 0.3976], ["H", "2i", 0.2752, 0.0607, 0.2283], ["H", "2i", 0.3237, 0.5571, 0.6669], ["H", "2i", 0.3546, 0.578, 0.4869], ["H", "2i", 0.3939, 0.5357, 0.0975], ["H", "2i", 0.4264, 0.126, 0.8113], ["H", "2i", 0.4427, 0.1481, 0.1572], ["H", "2i", 0.4444, 0.2638, 0.5436], ["H", "2i", 0.4609, 0.2915, 0.3672], ["H", "2i", 0.4968, 0.8985, 0.5766], ["H", "2i", 0.4674, 0.8124, 0.0913], ["C", "2i", 0.0176, 0.3471, 0.6521], ["C", "2i", 0.0821, 0.7505, 0.1156], ["C", "2i", 0.1174, 0.6072, 0.1979], ["C", "2i", 0.0977, 0.4687, 0.1324], ["C", "2i", 0.1878, 0.8681, 0.7555], ["C", "2i", 0.2239, 0.8987, 0.5065], ["C", "2i", 0.2952, 0.5653, 0.2031], ["C", "2i", 0.2787, 0.6323, 0.5938], ["C", "2i", 0.2965, 0.7943, 0.6049], ["C", "2i", 0.3895, 0.0599, 0.1377], ["C", "2i", 0.4776, 0.0985, 0.8946], ["C", "2i", 0.4831, 0.7841, 0.5657], ["O", "2i", 0.0345, 0.8679, 0.8034], ["O", "2i", 0.0452, 0.2235, 0.92], ["O", "2i", 0.1774, 0.8361, 0.094], ["O", "2i", 0.2568, 0.926, 0.8198], ["O", "2i", 0.3359, 0.0997, 0.0213]], "relaxed_in": "r²SCAN+rVV10", "before_relaxation": {"source": "a measured one from the Crystallography Open Database", "space_group": "P-1", "cell": {"a": 9.03, "b": 9.633, "c": 10.665, "alpha": 83.72, "beta": 67.72, "gamma": 69.81}, "sites": [["Cu", "2i", 0.1246, 0.0284, 0.0079], ["H", "2i", 0.0039, 0.4602, 0.6244], ["H", "2i", 0.0368, 0.5058, 0.0979], ["H", "2i", 0.0445, 0.2884, 0.6225], ["H", "2i", 0.117, 0.91, 0.5553], ["H", "2i", 0.1287, 0.3575, 0.692], ["H", "2i", 0.1618, 0.4002, 0.164], ["H", "2i", 0.1649, 0.6662, 0.6562], ["H", "2i", 0.2319, 0.4795, 0.029], ["H", "2i", 0.2464, 0.6766, 0.2837], ["H", "2i", 0.2465, 0.993, 0.533], ["H", "2i", 0.2859, 0.5049, 0.2814], ["H", "2i", 0.2982, 0.8541, 0.4422], ["H", "2i", 0.3009, 0.0248, 0.2105], ["H", "2i", 0.3257, 0.5941, 0.6949], ["H", "2i", 0.3452, 0.6102, 0.5421], ["H", "2i", 0.3656, 0.5839, 0.1492], ["H", "2i", 0.4281, 0.1357, 0.8325], ["H", "2i", 0.4317, 0.11, 0.1516], ["H", "2i", 0.4523, 0.2532, 0.4982], ["H", "2i", 0.4714, 0.2733, 0.3456], ["H", "2i", 0.4907, 0.8856, 0.5945], ["H", "2i", 0.4919, 0.8225, 0.076], ["C", "2i", 0.028, 0.372, 0.674], ["C", "2i", 0.0786, 0.7587, 0.119], ["C", "2i", 0.1191, 0.6154, 0.193], ["C", "2i", 0.139, 0.4892, 0.114], ["C", "2i", 0.1898, 0.8739, 0.7716], ["C", "2i", 0.235, 0.898, 0.5314], ["C", "2i", 0.267, 0.593, 0.23], ["C", "2i", 0.282, 0.655, 0.631], ["C", "2i", 0.2994, 0.8008, 0.6305], ["C", "2i", 0.3917, 0.0379, 0.1316], ["C", "2i", 0.4677, 0.1046, 0.9061], ["C", "2i", 0.4835, 0.789, 0.5917], ["O", "2i", 0.0383, 0.8783, 0.8185], ["O", "2i", 0.0478, 0.2094, 0.9159], ["O", "2i", 0.1703, 0.8375, 0.0967], ["O", "2i", 0.2561, 0.9248, 0.8317], ["O", "2i", 0.3303, 0.0895, 0.0248]]}}, "values": {"formation_energy_eV_per_atom": -0.376, "energy_above_hull_meV_per_atom": 121, "cohesive_energy_eV_per_atom": 4.43, "band_gap_eV": 1.81, "gap_is_direct": true, "least_direct_gap_eV": 1.81, "density_g_per_cm3": 1.42, "volume_Å3_per_atom": 9.05, "magnetic_order": "antiferromagnetic", "kind_of_order_is_decided_in_this_method": true, "net_moment_μB_per_formula_unit": 0.0, "covalent_groups_of_non_metals_per_formula_unit": {"C5H9O2": 4, "C4H8O2": 1}, "dimensions_of_bonding": 1, "is_polar": false, "nearest_neighbours_Å": {"H–C": 1.09, "C–O": 1.26, "C–C": 1.51, "Cu–O": 1.96}, "neighbours": {"Cu": "5 O (2 at 1.96, 2 at 1.97 and 1 at 2.20 Å) and 1 Cu at 2.47 Å", "H1, H2, H3, H4, H5, H6, H7, H8, H9, H10, H11, H12, H13, H14, H15, H16, H17, H18, H19, H20, H21 and H22": "1 C at 1.09 to 1.10 Å", "C1, C4, C6, C7, C8 and C12": "3 H at 1.09 Å and 1 C at 1.52 to 1.54 Å", "C2 and C5": "2 O at 1.26 Å (125 to 126° apart) and 1 C at 1.53 Å", "C3 and C9": "4 C at 1.52 to 1.54 Å", "C10 and C11": "2 H at 1.09 to 1.10 Å (110 to 111° apart), 1 O at 1.43 Å and 1 C at 1.51 Å (O–C–C 110°)", "O1, O2, O3 and O4": "1 C at 1.26 Å and 1 Cu at 1.96 to 1.97 Å (C–O–Cu 119 to 122°)", "O5": "2 C at 1.43 Å (111° apart) and 1 Cu at 2.20 Å"}, "lowest_mixture_of_other_formulas": [{"formula": "CH4", "space_group": "I-43m", "share_of_atoms": 0.375, "formation_energy_eV_per_atom": -0.258, "structure_is_from": "the Materials Project"}, {"formula": "H2O", "space_group": "R-3", "share_of_atoms": 0.375, "formation_energy_eV_per_atom": -1.067, "structure_is_from": "the Materials Project"}, {"formula": "C", "share_of_atoms": 0.225}, {"formula": "Cu", "share_of_atoms": 0.025}], "energy_above_that_mixture_meV_per_atom": 121}, "measured": ["Measured at 297 K: a = 9.030 Å, b = 9.633 Å, c = 10.665 Å, α = 83.72°, β = 67.72° and γ = 69.81° (Kani et al., Acta Crystallographica C, 2000; COD 2010751). The relaxed volume is 10.2% smaller. In the measured cell, the relaxed fractional coordinates put the farthest atom 0.71 Å from its measured place. One C atom's 4 nearest C in the measured crystal lie at a mean of 1.49 Å, and in the relaxed one the same atoms lie at a mean of 1.53 Å. Either the calculation or the measurement may be at fault, since published coordinates are often much less sure than the cell."], "notes_on_the_results": {"notes": ["DFT reaches this structure both by itself and after a learned potential has taken the relaxation's first steps. No distortion of lower symmetry was looked for, except any that an order of spins or orbitals brings, so the crystal may be unstable against one.", "The crystal's relaxation moved far from the starting structure.", "Its volume ends 10% smaller and its cell's b ends 6% shorter than in the measured structure from which it began. The calculation leaves out thermal and zero-point expansion.", "The strongest bonds, judged by their lengths, form chains, and the shortest contact between those is H–H at 2.03 Å. Between atoms other than H it is C–O at 3.34 Å.", "The band gap is direct, at Γ. The valence bands are as high at the zone-boundary point k = (0, 0.5, −0.5), to within 0.01 eV. Here k is in the reciprocal axes of the conventional cell."]}, "run_times": {"relaxation_and_ground_state": ["The learned potential PET-MAD, first guess at the structure, which DFT may not use (80 atoms): 56 s on 4 vCPUs (AMD EPYC).", "r²SCAN+rVV10 single point, 33 runs: from 8 s (80 atoms, 12 k-points, light settings) to 48 s (160 atoms, 18 k-points, spin-polarised, light settings) on 16 vCPUs (AMD EPYC), summing to 12 min.", "r²SCAN+rVV10 relaxation, 9 runs (80 atoms, spin-polarised): from 21 s (12 k-points, 2 steps) to 2.6 min (18 k-points, 13 steps) on 16 vCPUs (AMD EPYC), summing to 11 min.", "r²SCAN+rVV10 single point with band energies, 2 runs (80 atoms, 72 k-points, spin-polarised): 2.2 min (bands at 15 k-points) and 3.6 min (bands at 69 k-points) on 16 vCPUs (AMD EPYC).", "Together these used 7.8 vCPU-hours."]}}